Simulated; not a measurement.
{"formula": "Ni2IrZnB", "space_group": "P4/mmm", "property": "relaxed structure and formation energy", "method": {"name": "r²SCAN", "program": "dft", "known_error": "On alloys and other crystals with few anions or none in our tests, it missed measured formation enthalpies by 0.05 eV per atom and volumes by 1.5% on average. Its competing phases and elements may have used any of our builds. Put on one zero, their energies agreed within 0.13 meV per atom in nine of ten, but about one magnetic run in fifty ended in another state."}, "notes": ["A learned potential took the relaxation's first steps, and DFT finished it. No distortion of lower symmetry was looked for, except any that an order of spins or orbitals brings, so the crystal may be unstable against one.", "The values with spin–orbit coupling rest on a further run, with no atom moved. All the others leave it out.", "The hull is built from a list of measured and predicted phases of these elements, in the same method. Most of those were relaxed by a learned potential and then loosely by DFT, which in a few left the potential's cell as it was.", "In our tests the cohesive energies of 22 transition metals missed by 0.4 eV per atom on average, and a compound carries its elements' errors in proportion.", "The states at the Fermi level are averaged over about 0.1 eV.", "Our list of phases has no other structure of this formula, so none was compared."], "structure": {"cell": {"a": 3.814, "c": 4.004}, "sites": [["Ni", "2e", 0, 0.5, 0.5], ["Ir", "1a", 0, 0, 0], ["Zn", "1c", 0.5, 0.5, 0], ["B", "1b", 0, 0, 0.5]], "relaxed_in": "r²SCAN", "before_relaxation": {"source": "a calculated one from the Alexandria database", "space_group": "P4/mmm", "cell": {"a": 3.854, "c": 4.047}, "sites": [["Ni", "2e", 0, 0.5, 0.5], ["Ir", "1a", 0, 0, 0], ["Zn", "1c", 0.5, 0.5, 0], ["B", "1b", 0, 0, 0.5]]}}, "values": {"formation_energy_eV_per_atom": -0.177, "energy_above_hull_meV_per_atom": 111, "cohesive_energy_eV_per_atom": 5.0, "band_gap_eV": 0.0, "states_at_fermi_level_per_eV_per_atom": 0.13, "unenhanced_sommerfeld_coefficient_mJ_per_K2_per_mol_of_atoms": 0.3, "density_g_per_cm3": 11.0, "volume_Å3_per_atom": 11.65, "magnetic_order": "none", "formation_energy_with_spin_orbit_eV_per_atom": -0.17, "band_gap_with_spin_orbit_eV": 0.0, "states_at_fermi_level_with_spin_orbit_per_eV_per_atom": 0.15, "dimensions_of_bonding": 3, "is_polar": false, "nearest_neighbours_Å": {"Ni–B": 1.91, "Ir–B": 2.0, "Ir–Zn": 2.7}, "neighbours": {"Ni": "2 B at 1.91 Å (180° apart), 4 Ni at 2.70 Å, 4 Ir at 2.76 Å and 4 Zn at 2.76 Å", "Ir": "2 B at 2.00 Å (180° apart), 4 Zn at 2.70 Å and 8 Ni at 2.76 Å", "Zn": "4 Ir at 2.70 Å and 8 Ni at 2.76 Å [cuboctahedron]", "B": "4 Ni at 1.91 Å and 2 Ir at 2.00 Å [BNi₄Ir₂ octahedron]"}, "shortest_distances_of_other_pairs_Å": {"Ir–Ir": 3.81, "Zn–Zn": 3.81}, "lowest_mixture_of_other_formulas": [{"formula": "Ni20Zn3B6", "space_group": "Fm-3m", "share_of_atoms": 0.58, "formation_energy_eV_per_atom": -0.271, "structure_is_from": "the Materials Project"}, {"formula": "Ir7Zn5B3", "space_group": "Pmma", "share_of_atoms": 0.3, "formation_energy_eV_per_atom": -0.318, "structure_is_from": "the Materials Project"}, {"formula": "Ir11Zn6B5", "space_group": "Pmm2", "share_of_atoms": 0.088, "formation_energy_eV_per_atom": -0.313, "structure_is_from": "the Materials Project"}, {"formula": "IrZn", "space_group": "C2/m", "share_of_atoms": 0.032, "formation_energy_eV_per_atom": -0.24, "structure_is_from": "OQMD"}], "energy_above_that_mixture_meV_per_atom": 111}, "notes_on_the_results": {"notes": ["The formation energy is relative to ferromagnetic fcc Ni, fcc Ir, hcp Zn and α-rhombohedral B.", "No lower state came from starting with parallel spins.", "It has no gap, as the valence and conduction bands overlap, by at least 0.39 eV.", "With spin–orbit coupling it has no gap, as the valence and conduction bands overlap by at least 0.34 eV. Without it there is none, as they overlap by at least 0.39 eV. The two overlaps come from different k-points, so a change in them needn't all be the coupling's."]}, "run_times": {"relaxation_and_ground_state": ["The learned potential PET-OMat, first guess at the structure, which DFT may not use (5 atoms): 9 s on 4 vCPUs (AMD EPYC).", "r²SCAN single point, 5 runs (5 atoms): from 6 s (588 k-points, light settings) to 13 s (1,452 k-points) on 4 vCPUs, summing to 43 s.", "r²SCAN relaxation (5 atoms, 588 k-points, 6 steps): 15 s on 4 vCPUs (Intel Xeon).", "r²SCAN single point with band energies, 3 runs (5 atoms, 700 k-points): from 7 s (bands at 19 k-points) to 11 s (bands at 333 k-points) on 4 vCPUs, summing to 27 s.", "r²SCAN single point with band energies (5 atoms, 700 k-points, bands at 1,063 k-points): 8 s on 16 vCPUs (Intel Xeon).", "r²SCAN single point with density of states (5 atoms, 384 k-points, 3,072-point k-mesh for the density of states): 18 s on 4 vCPUs (Intel Xeon).", "r²SCAN+SOC single point with density of states (5 atoms, 384 k-points, 3,072-point k-mesh for the density of states): 15 s on 16 vCPUs (Intel Xeon).", "r²SCAN+SOC single point with band energies (5 atoms, 384 k-points, bands at 12 k-points): 19 s on 4 vCPUs (Intel Xeon).", "Together these used 15 vCPU-minutes."]}}